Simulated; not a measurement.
{"formula": "Hf2N2Se", "space_group": "P6_3/mmc", "property": "elastic stiffness", "method": {"name": "r²SCAN, from the stresses under strains of about 1% with the atoms relaxed, at 0 K", "program": "our DFT code", "known_error": "In our tests of r²SCAN on semiconductors and insulators without moments, the bulk modulus was typically 6% from the measured one (167 crystals), and the shear modulus 4%, mostly too high (57)."}, "notes": ["The constants are the independent ones, in Voigt's notation, with x along a and y in the plane of a and b.", "The first three moduli are a polycrystal's, as Hill's means of Reuss's and Voigt's bounds, and they give the sound speeds and the Debye temperature. The hydrostatic bulk modulus is a single crystal's, in the limit of zero pressure. The minimum conductivity is Cahill's estimate of what vibrations alone would carry in the same solid fully disordered, at high temperature, and isn't the crystal's.", "An elastically stable crystal can still have unstable vibrations.", "The values leave out spin–orbit coupling."], "values": {"bulk_modulus_GPa": 169, "shear_modulus_GPa": 77.9, "young_modulus_GPa": 203, "poisson_ratio": 0.3, "elastically_stable": true, "elastic_constants_GPa": {"C11": 282, "C12": 149, "C13": 97.3, "C33": 277, "C44": 80.6}, "density_g_per_cm3": 10.3, "hydrostatic_bulk_modulus_GPa": 169, "bulk_modulus_bounds_GPa": [169, 170], "shear_modulus_bounds_GPa": [77.0, 78.8], "universal_anisotropy_index": 0.13, "bulk_over_shear_modulus": 2.17, "young_moduli_along_x_y_z_GPa": [195, 195, 233], "linear_compressibilities_along_x_y_z_per_TPa": [1.79, 1.79, 2.36], "longitudinal_sound_speed_km_per_s": 5.14, "transverse_sound_speed_km_per_s": 2.75, "mean_sound_speed_km_per_s": 3.07, "debye_temperature_K": 371, "minimum_lattice_thermal_conductivity_W_per_m_K": 0.98}, "structure": {"cell": {"a": 3.616, "c": 13.185}, "sites": [["Hf", "4f", "1/3", "2/3", 0.0981], ["N", "4f", "1/3", "2/3", 0.5659], ["Se", "2b", 0, 0, 0.25]], "relaxed_in": "r²SCAN", "starting_structure": "a calculated one from the Open Quantum Materials Database"}, "ground_state": {"method": "r²SCAN", "program": "our DFT code", "energy_above_hull_meV_per_atom": 0, "magnetic_order": "none"}, "notes_on_the_results": {"notes": ["The remaining notes are on the crystal's structure and ground state.", "An estimate puts this formula's other structure higher. It rests on a stored DFT result in VASP's r²SCAN+rVV10, shifted by a fit to the scale of our DFT code's r²SCAN. Only the shift depends on a structure that a learned potential relaxed.", "At its size, the gap in r²SCAN is typically 20 to 40% too narrow, by our tests, and can be under half the real one."]}, "run_times": {"this_property": ["Our DFT code, r²SCAN relaxation in a fixed cell for the elastic constants, 2 runs (10 atoms, 192 k-points, 4 steps): 24 to 25 s each on 4 vCPUs (AMD EPYC).", "Our DFT code, r²SCAN relaxation in a fixed cell for the elastic constants, 2 runs (10 atoms, 192 k-points, 4 steps): 14 to 16 s each on 16 vCPUs (AMD EPYC).", "Together these used 11 vCPU-minutes."]}}